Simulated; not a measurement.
{"formula": "Sc2In4O9", "space_group": "P-3c1", "property": "band gap under pressure", "method": {"name": "r²SCAN, from cells of slightly less and more volume with the shape and atoms relaxed, at 0 K", "program": "dft", "known_error": "In our tests of r²SCAN on nine mostly stiff crystals without moments, the gap's dE/d ln V was on average 1.0 eV from the measured one and its dE/dP 7 meV per GPa, though a soft crystal's error per GPa can be many times that."}, "notes": ["The remaining notes are on the crystal's structure and ground state.", "The gap in r²SCAN is typically 20 to 30% too narrow, by our tests."], "structure": {"cell": {"a": 5.441, "c": 14.524}, "sites": [["Sc", "4c", 0, 0, 0.1448], ["In", "4d", "1/3", "2/3", 0.0233], ["In", "4d", "1/3", "2/3", 0.3096], ["O", "6f", 0.2903, 0, 0.25], ["O", "12g", 0.0359, 0.3604, 0.9161]], "relaxed_in": "r²SCAN", "starting_structure": "a calculated one from the Alexandria database"}, "values": {"gap_slope_with_pressure_meV_per_GPa": 33.0, "gap_slope_with_log_volume_eV": -5.91, "least_direct_gap_slope_with_log_volume_eV": -5.98, "hydrostatic_bulk_modulus_GPa": 179}, "ground_state": {"method": "r²SCAN", "program": "dft", "energy_above_hull_meV_per_atom": 41, "band_gap_eV": 3.06, "magnetic_order": "none"}, "notes_on_the_results": {"notes": ["With 2% less and more volume (steps of 0.02 in ln V), and the shape and atoms relaxed, the pressure changes by +3.73 and −3.43 GPa, which is a bulk modulus of 179 GPa. Each 1% of volume changes a by 0.27% and c by 0.47%.", "The r²SCAN gap changes by +117 meV when squeezed and by −119 meV when stretched, so dE/d ln V is −5.91 eV and dE/dP is 33.0 meV per GPa.", "The least direct gap changes by +118 meV when squeezed and by −121 meV when stretched, so its dE/d ln V is −5.98 eV and its dE/dP is 33.4 meV per GPa."]}, "run_times": {"this_property": ["r²SCAN relaxation in a fixed cell, 5 runs (30 atoms, 144 k-points): from 14 s (1 step) to 24 s (5 steps) on 16 vCPUs (AMD EPYC), summing to 94 s.", "r²SCAN single point with band energies, 3 runs (30 atoms, 36 k-points, bands at 19 k-points): 8 to 10 s each on 16 vCPUs (AMD EPYC), summing to 26 s.", "Together these used 32 vCPU-minutes."]}}